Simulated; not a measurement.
{"formula": "HgIn2Se4", "space_group": "I-4", "property": "relaxed structure and formation energy", "method": {"name": "r²SCAN+rVV10", "program": "dft", "known_error": "On compounds with a large volume per atom in our tests, it missed measured formation enthalpies by 0.06 eV per atom and volumes by 1.7% on average. Its competing phases and elements may have used any of our builds. Put on one zero, their energies agreed within 0.13 meV per atom in nine of ten, but about one magnetic run in fifty ended in another state."}, "notes": ["A learned potential took the relaxation's first steps, and DFT finished it. No distortion of lower symmetry was looked for, except any that an order of spins or orbitals brings, so the crystal may be unstable against one.", "The values with spin–orbit coupling rest on a further run, with no atom moved. All the others leave it out.", "The hull is built from a list of measured and predicted phases of these elements, in the same method. Most of those were relaxed by a learned potential and then loosely by DFT, which in a few left the potential's cell as it was.", "A label such as In1 counts that element's sites, in the structure's order.", "The formation energy is relative to solid Hg, fcc In and trigonal Se.", "Without spin–orbit coupling, a narrow gap in r²SCAN+rVV10 of a compound of Sb, Te, Hg or Tl can be too wide as well as too narrow.", "With spin–orbit coupling a gap in r²SCAN+rVV10 is usually too narrow, so it needn't be nearer the real one than the gap without."], "structure": {"cell": {"a": 5.877, "c": 11.575}, "sites": [["Hg", "2a", 0, 0, 0], ["In", "2b", 0, 0, 0.5], ["In", "2c", 0, 0.5, 0.25], ["Se", "8g", 0.2217, 0.2674, 0.639]], "relaxed_in": "r²SCAN+rVV10", "before_relaxation": {"source": "a measured one from the Crystallography Open Database", "space_group": "I-4", "cell": {"a": 5.764, "c": 11.8}, "sites": [["Hg", "2a", 0, 0, 0], ["In", "2b", 0, 0, 0.5], ["In", "2c", 0, 0.5, 0.25], ["Se", "8g", 0.23, 0.27, 0.637]]}}, "values": {"formation_energy_eV_per_atom": -0.576, "energy_above_hull_meV_per_atom": 0, "cohesive_energy_eV_per_atom": 2.98, "band_gap_eV": 1.0, "gap_is_direct": true, "least_direct_gap_eV": 1.0, "density_g_per_cm3": 6.2, "volume_Å3_per_atom": 28.55, "magnetic_order": "none", "formation_energy_with_spin_orbit_eV_per_atom": -0.58, "band_gap_with_spin_orbit_eV": 0.88, "least_direct_gap_with_spin_orbit_eV": 0.88, "dimensions_of_bonding": 3, "is_polar": false, "nearest_neighbours_Å": {"In–Se": 2.6, "Hg–Se": 2.67}, "neighbours": {"Hg": "4 Se at 2.67 Å [HgSe₄ tetrahedron]", "In1": "4 Se at 2.60 Å [InSe₄ tetrahedron, angles 104 to 113°]", "In2": "4 Se at 2.61 Å [InSe₄ tetrahedron, angles 104 to 121°]", "Se": "2 In at 2.60 and 2.61 Å and 1 Hg at 2.67 Å"}, "lowest_mixture_of_other_formulas": [{"formula": "In2Se3", "space_group": "I4_1/amd", "share_of_atoms": 0.714, "formation_energy_eV_per_atom": -0.674, "structure_is_by_analogy": true}, {"formula": "HgSe", "space_group": "P3_221", "share_of_atoms": 0.286, "formation_energy_eV_per_atom": -0.254, "structure_is_from": "the Materials Project"}], "energy_above_that_mixture_meV_per_atom": -22}, "measured": ["Measured at an unlisted temperature: a = 5.764 Å and c = 11.800 Å (Hahn et al., Zeitschrift für anorganische und allgemeine Chemie 279, 241, 1955; COD 1537377). The relaxed volume is 2.0% larger. In the measured cell, the relaxed fractional coordinates put every atom within 0.06 Å of its measured place.", "Measured: band gap 1.58 eV (experimental column of Table 2).", "Measured: band gap 1.45 eV.", "Measured: density 6.3 g/cm³ (defect chalcopyrite).", "Measured: volume 28.00 Å³/atom (diffraction)."], "notes_on_the_results": {"notes": ["Through its 4 Se, Hg shares corners with 8 In. Through its 4 Se, each In shares corners with 4 Hg and 4 In (In–Se–In 105°).", "The HgSe in the mixture lies 24 meV per atom below its usual form, which is in space group F-43m (COD 9000047).", "Another structure of this formula, one built by analogy with a form of CdIn₂Se₄, in space group I-42m, lies 1 meV per atom below the crystal, which counts as a tie, and has nearly the same volume.", "The relaxed crystal is itself among the listed phases, one from the Materials Project, and the Materials Project or the COD lists a sample in its space group.", "No moments survive from a start with parallel spins.", "The band gap is direct, at Γ."]}, "run_times": {"relaxation_and_ground_state": ["r²SCAN+rVV10 single point, 4 runs (7 atoms): from 6 s (75 k-points) to 29 s (200 k-points) on 4 vCPUs (Intel Xeon), summing to 66 s.", "r²SCAN+rVV10 relaxation (7 atoms, 4×4×4 k-mesh, 6 steps): 19 s on 4 vCPUs (Intel Xeon).", "r²SCAN+rVV10 relaxation (7 atoms, 5×5×5 k-mesh, 2 steps): 6 s on 16 vCPUs (Intel Xeon).", "r²SCAN+rVV10 single point with band energies (7 atoms, 128 k-points, bands at 97 k-points): 10 s on 16 vCPUs (Intel Xeon).", "r²SCAN+rVV10 single point with band energies (7 atoms, 128 k-points, bands at 3 k-points): 8 s on 4 vCPUs (Intel Xeon).", "r²SCAN+rVV10+SOC single point with band energies, 2 runs (7 atoms, 75 k-points): 10 s (with a search for the band edges over many further k-points) and 38 s (bands at 9 k-points) on 16 vCPUs.", "Together these used 23 vCPU-minutes."]}}